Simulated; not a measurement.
{"material": "amorphous SiO₂/largely crystalline HfO₂ with an oxide layer of 50% C and 50% Y", "family": "dipole layers between amorphous silica and largely crystalline hafnia", "design": {"dopant": "Y", "codopant": "C", "share": 50}, "added_cations_1e14_per_cm2": {"C": 3.63, "Y": 3.63}, "method": "Learned potentials made this structure. NEP89 quenched the two films, and PET-MAD relaxed them, and then, with every mass set to 25 u, melted the middle of the stack at 5000 K, held it at 3200 K for 4.5 ps, cooled it to 1400 K in 9 ps and then to 100 K, and relaxed it. r²SCAN at 500 eV (PAW, Γ point, dipole correction) then relaxed it for up to 12 steps, towards 0.12 eV/Å. Atoms tagged 0 stayed where the potentials put them, and those tagged 2 moved as one body. The undoped stacks' and crystalline oxides' values were calculated beforehand in the DFT code, with the same PAW files. A threshold shift is the vacuum step of a blank, which is the same stack with a layer of HfO₂, less this stack's. In trials with C alone, no chain of bonds joined the silica to the hafnia in 12 of 16 cells. The shift of such a cell is that of two separate faces with the oxide between them, and not of a bonded gate stack. About half of the carbon was free CO₂.", "check_against_measurements": "This method missed its check: for six elements, differences between mean shifts were 0.32 V off, where 0.25 was allowed and predicting no change gives 0.44. That supports a large change's direction, and not its size. The other quantities are unchecked. No measured shift was compared for C. Measured with Y alone, in other stacks: −0.14 V for 0.1 nm of its oxide, and −0.22 V for 0.7 nm (Zheng et al., IEEE Transactions on Electron Devices, 2022).", "limits": "There is no silicon channel, gate metal or fixed charge, and the layer was put at the interface by hand. The potentials have no explicit long-range electrostatics. PET-MAD's energies favour large dipoles more than r²SCAN's do, so it probably exaggerates differences between layers. The slab's free faces can set its gap. The melt's height is fixed by an assumed volume for each oxide, which the added thickness mostly repeats.", "note": "This is one small glass. Its step scatters from glass to glass by 0.6 to 1.2 V, depending on the layer, so only the mean of many is a prediction. A state's shares are as the DFT code divides it among the atoms, and another division would give other shares.", "zero_of_the_shifts": "The blank only adds HfO₂ to HfO₂, which should shift nothing, yet its vacuum step lies 0.26 ± 0.05 V from that of the stack with no layer, for an unknown cause. So the zero of these shifts is unsure by about that much, and those from the blank were mostly more negative than the measured ones.", "threshold_shift_of_all_cells_V": {"mean": -0.481, "standard_error": 0.088, "cells": 124, "mean_from_the_stack_with_no_layer": -0.215}, "r2SCAN": {"vacuum_step_hafnia_less_silica_eV": -1.47, "slab_gap_eV": 4.489, "highest_filled_state_shares": {"O": 0.96, "Si": 0.0, "Hf": 0.04, "C": 0.0, "Y": 0.0}, "lowest_empty_state_shares": {"O": 0.42, "Si": 0.0, "Hf": 0.57, "C": 0.0, "Y": 0.01}, "threshold_shift_V": -0.156, "largest_force_left_eV_per_angstrom": 0.564, "dopants": {"C": {"effective_coordination_number": 2.46, "oxygen_bond_angstrom": 1.222, "share_of_its_oxygens_on_Si": 0.0, "share_of_its_oxygens_on_Hf": 0.3}, "Y": {"effective_coordination_number": 4.54, "oxygen_bond_angstrom": 2.214, "share_of_its_oxygens_on_Si": 0.38, "share_of_its_oxygens_on_Hf": 0.44}}, "Si_O_Si_bridges": 45, "oxygens_on_one_Si": 6, "O_O_bonds": 0}, "structure_from_the_learned_potentials": {"cell_angstrom": [10.5, 10.5, 30.0], "elements": "O Si O O O O O O O O O O O Si Si Si O O Si Si O O O O Si Si O Si Si O Si O Si O O O O Si O Si Si O O O Si O O O O O Si O O O O O O O Si O Si O Si O O Si Si Si Si O O O O Hf O O O Hf O O O Hf O O Hf O O Hf Hf O O Hf O O O O Hf O O O O Hf Hf O Hf O Hf Hf O Hf O O O Hf O O Hf O O Hf O O O Hf Hf O Hf O O O O Hf Hf O O Hf O O O O O Hf O O O O O C Y O O O C O O O O O C O Y O Y O Y C", "tags": "1001100011101111001100100000111001101100011111010110100111100001110011001211212221112211222111111221212222212112122211212211211122122112211122211111111111111111111111", "positions_angstrom": [[9.342, 5.972, 15.035], [8.002, 7.991, 6.203], [7.133, 3.147, 7.574], [7.746, 6.713, 9.547], [0.885, 5.818, 10.517], [8.863, 3.274, 5.666], [6.727, 7.056, 5.817], [1.797, 2.548, 8.653], [10.432, 7.031, 12.758], [5.002, 5.827, 13.036], [2.733, 7.457, 10.597], [3.029, 1.208, 6.739], [8.78, 10.387, 11.082], [7.29, 0.531, 10.929], [9.513, 3.988, 11.854], [2.202, 7.831, 14.602], [7.755, 9.486, 5.542], [6.931, 1.698, 5.318], [4.873, 4.898, 11.724], [2.576, 8.704, 11.587], [6.109, 5.636, 7.95], [7.339, 0.576, 7.678], [10.327, 3.214, 10.653], [2.779, 5.827, 8.555], [5.842, 5.8, 6.362], [6.678, 1.872, 8.445], [9.803, 2.257, 8.122], [6.895, 0.259, 6.119], [4.852, 9.278, 9.74], [10.492, 4.421, 13.145], [10.134, 6.617, 11.204], [10.271, 7.116, 8.334], [10.006, 3.238, 6.804], [1.105, 9.374, 11.538], [5.442, 3.405, 12.037], [5.298, 10.439, 6.121], [5.817, 5.399, 10.524], [6.701, 2.681, 12.802], [10.113, 4.796, 7.25], [2.876, 5.554, 6.955], [8.895, 7.682, 8.993], [7.258, 1.851, 9.938], [8.192, 3.229, 12.371], [6.246, 9.994, 10.221], [10.492, 5.878, 13.922], [10.45, 0.692, 12.904], [8.03, 8.326, 7.788], [3.347, 4.926, 11.076], [1.516, 6.285, 6.37], [4.726, 10.267, 14.603], [10.414, 0.041, 11.438], [4.183, 9.732, 8.287], [6.726, 1.096, 12.342], [0.881, 2.665, 6.154], [4.234, 6.1, 6.232], [9.605, 7.971, 10.454], [2.876, 8.19, 13.138], [3.815, 9.597, 10.984], [2.458, 5.943, 10.155], [3.01, 3.944, 6.762], [10.464, 6.344, 6.911], [6.355, 4.455, 5.547], [4.367, 0.51, 7.325], [9.029, 5.431, 11.292], [0.459, 0.819, 10.113], [6.195, 6.408, 9.363], [2.219, 2.569, 7.073], [7.271, 3.165, 5.962], [0.34, 2.26, 9.414], [5.262, 7.731, 9.47], [9.401, 7.14, 5.904], [5.075, 1.674, 8.227], [7.422, 9.984, 20.634], [9.146, 10.059, 24.255], [0.091, 7.098, 20.753], [8.529, 6.69, 18.847], [5.646, 8.595, 22.861], [8.966, 5.824, 20.606], [2.146, 0.818, 22.675], [2.147, 3.344, 22.863], [7.397, 0.852, 24.63], [7.336, 8.464, 19.215], [0.433, 1.897, 16.914], [7.38, 7.297, 21.005], [7.395, 7.477, 23.151], [3.894, 6.103, 24.622], [3.808, 10.009, 20.504], [0.474, 2.899, 18.863], [2.147, 10.06, 24.256], [3.897, 8.911, 24.682], [9.144, 0.813, 22.672], [5.669, 0.722, 20.445], [5.748, 2.273, 18.972], [7.384, 1.936, 21.034], [9.098, 1.685, 18.97], [9.592, 4.135, 19.767], [7.667, 3.123, 19.383], [3.896, 0.853, 24.626], [2.146, 8.594, 22.864], [4.074, 4.117, 17.159], [5.647, 6.07, 22.67], [3.74, 3.273, 18.94], [3.896, 2.228, 23.155], [9.146, 3.338, 22.866], [5.646, 4.812, 24.251], [7.393, 3.663, 24.681], [3.895, 7.479, 23.153], [8.545, 5.912, 16.859], [7.395, 8.911, 24.678], [4.073, 8.391, 19.368], [3.947, 1.988, 20.968], [0.398, 3.66, 24.681], [7.656, 4.156, 17.625], [5.647, 10.062, 24.255], [9.148, 8.59, 22.863], [0.394, 6.101, 24.631], [9.294, 0.362, 20.463], [4.086, 7.361, 21.028], [9.15, 6.062, 22.67], [2.196, 0.722, 20.631], [2.14, 6.067, 22.672], [3.897, 3.662, 24.681], [2.257, 1.775, 18.921], [0.294, 8.033, 19.045], [0.396, 7.473, 23.156], [2.912, 1.777, 12.319], [5.576, 5.95, 20.618], [6.429, 2.827, 14.37], [0.397, 8.91, 24.682], [7.396, 6.104, 24.622], [1.419, 6.302, 14.691], [2.146, 4.811, 24.254], [7.395, 2.226, 23.156], [2.348, 7.803, 18.519], [2.196, 1.604, 14.518], [0.397, 2.225, 23.155], [5.646, 3.345, 22.86], [0.138, 6.717, 17.488], [5.672, 9.697, 18.879], [0.424, 1.922, 20.89], [5.649, 0.819, 22.674], [9.146, 4.81, 24.255], [0.394, 0.85, 24.626], [5.439, 1.095, 16.36], [0.75, 9.866, 20.206], [7.195, 4.692, 20.565], [6.662, 5.791, 15.882], [2.534, 1.692, 13.396], [5.429, 7.056, 14.665], [9.567, 2.544, 15.289], [3.432, 7.376, 15.62], [5.635, 7.123, 18.936], [7.865, 8.831, 15.831], [9.198, 9.309, 18.998], [7.005, 8.629, 14.923], [7.842, 8.068, 16.917], [8.738, 9.74, 15.741], [4.256, 4.66, 20.146], [5.104, 0.44, 15.46], [10.19, 3.953, 16.974], [2.114, 5.921, 17.122], [1.274, 9.03, 15.098], [6.025, 3.729, 16.222], [1.872, 4.321, 18.686], [0.016, 0.309, 14.966], [10.185, 2.815, 16.324]]}, "structure_after_r2SCAN": {"cell_angstrom": [10.5, 10.5, 30.0], "elements": "O Si O O O O O O O O O O O Si Si Si O O Si Si O O O O Si Si O Si Si O Si O Si O O O O Si O Si Si O O O Si O O O O O Si O O O O O O O Si O Si O Si O O Si Si Si Si O O O O Hf O O O Hf O O O Hf O O Hf O O Hf Hf O O Hf O O O O Hf O O O O Hf Hf O Hf O Hf Hf O Hf O O O Hf O O Hf O O Hf O O O Hf Hf O Hf O O O O Hf Hf O O Hf O O O O O Hf O O O O O C Y O O O C O O O O O C O Y O Y O Y C", "tags": "1001100011101111001100100000111001101100011111010110100111100001110011001211212221112211222111111221212222212112122211212211211122122112211122211111111111111111111111", "positions_angstrom": [[9.273, 5.946, 14.729], [8.002, 7.991, 6.203], [7.133, 3.147, 7.574], [7.736, 6.726, 9.566], [0.88, 5.698, 10.394], [8.863, 3.274, 5.666], [6.727, 7.056, 5.817], [1.797, 2.548, 8.653], [10.579, 6.955, 12.618], [4.83, 5.484, 13.055], [2.793, 7.275, 10.703], [3.029, 1.208, 6.739], [8.825, 10.273, 10.877], [7.346, 0.436, 10.824], [9.519, 3.898, 11.815], [2.193, 7.782, 14.543], [7.755, 9.486, 5.542], [6.931, 1.698, 5.318], [4.836, 4.698, 11.645], [2.612, 8.61, 11.552], [6.109, 5.636, 7.95], [7.339, 0.576, 7.678], [10.326, 3.088, 10.649], [2.779, 5.827, 8.555], [5.842, 5.8, 6.362], [6.678, 1.872, 8.445], [9.803, 2.257, 8.122], [6.895, 0.259, 6.119], [4.868, 9.233, 9.698], [10.563, 4.327, 13.055], [10.17, 6.522, 11.107], [10.271, 7.116, 8.334], [10.006, 3.238, 6.804], [1.159, 9.286, 11.424], [5.475, 3.211, 11.835], [5.298, 10.439, 6.121], [5.797, 5.417, 10.566], [6.714, 2.526, 12.68], [10.113, 4.796, 7.25], [2.876, 5.554, 6.955], [8.895, 7.682, 8.993], [7.282, 1.814, 9.921], [8.18, 3.178, 12.332], [6.272, 9.927, 10.14], [10.534, 5.811, 13.774], [10.448, 0.621, 12.704], [8.03, 8.326, 7.788], [3.336, 4.706, 10.954], [1.516, 6.285, 6.37], [4.555, 10.386, 14.127], [10.449, -0.077, 11.267], [4.183, 9.732, 8.287], [6.839, 0.944, 12.267], [0.881, 2.665, 6.154], [4.234, 6.1, 6.232], [9.628, 7.915, 10.448], [2.925, 8.158, 13.116], [3.84, 9.501, 10.95], [2.468, 5.816, 10.136], [3.01, 3.944, 6.762], [10.464, 6.344, 6.911], [6.355, 4.455, 5.547], [4.367, 0.51, 7.325], [9.053, 5.354, 11.257], [0.504, 0.714, 9.962], [6.192, 6.385, 9.37], [2.219, 2.569, 7.073], [7.271, 3.165, 5.962], [0.353, 2.202, 9.38], [5.239, 7.688, 9.427], [9.401, 7.14, 5.904], [5.075, 1.674, 8.227], [7.248, 9.844, 20.176], [8.989, 9.913, 23.796], [-0.073, 6.958, 20.338], [8.357, 6.566, 18.419], [5.488, 8.449, 22.403], [8.799, 5.688, 20.17], [1.989, 0.672, 22.216], [1.989, 3.198, 22.405], [7.239, 0.706, 24.172], [7.178, 8.346, 18.734], [0.31, 1.799, 16.522], [7.223, 7.16, 20.553], [7.238, 7.331, 22.693], [3.737, 5.957, 24.164], [3.671, 9.873, 20.056], [0.315, 2.742, 18.494], [1.989, 9.914, 23.798], [3.74, 8.765, 24.224], [8.987, 0.667, 22.214], [5.514, 0.581, 19.98], [5.589, 2.142, 18.54], [7.239, 1.779, 20.584], [8.947, 1.538, 18.535], [9.421, 3.998, 19.338], [7.509, 2.979, 18.949], [3.739, 0.707, 24.168], [1.989, 8.448, 22.406], [3.858, 4.112, 16.857], [5.489, 5.924, 22.211], [3.566, 3.12, 18.593], [3.738, 2.082, 22.697], [8.988, 3.192, 22.408], [5.489, 4.666, 23.793], [7.236, 3.517, 24.223], [3.737, 7.333, 22.695], [8.445, 5.736, 16.515], [7.238, 8.765, 24.22], [3.938, 8.267, 18.905], [3.777, 1.852, 20.511], [0.24, 3.514, 24.223], [7.484, 4.001, 17.204], [5.49, 9.916, 23.796], [8.99, 8.444, 22.405], [0.236, 5.955, 24.173], [9.118, 0.215, 20.028], [3.952, 7.245, 20.565], [8.992, 5.916, 22.212], [2.041, 0.547, 20.186], [1.983, 5.921, 22.214], [3.739, 3.516, 24.223], [2.096, 1.601, 18.485], [0.149, 7.898, 18.645], [0.238, 7.327, 22.698], [2.519, 2.037, 11.938], [5.432, 5.828, 20.165], [6.325, 2.607, 14.219], [0.239, 8.764, 24.224], [7.238, 5.958, 24.164], [1.431, 6.234, 14.587], [1.988, 4.665, 23.796], [7.238, 2.08, 22.698], [2.177, 7.687, 18.17], [2.061, 1.715, 14.193], [0.239, 2.079, 22.697], [5.488, 3.199, 22.402], [0.021, 6.514, 17.173], [5.518, 9.593, 18.404], [0.272, 1.781, 20.456], [5.491, 0.673, 22.216], [8.989, 4.664, 23.797], [0.236, 0.704, 24.168], [4.588, 1.262, 16.007], [0.576, 9.724, 19.811], [7.035, 4.553, 20.109], [6.58, 5.731, 15.546], [2.257, 1.877, 13.044], [5.328, 7.02, 14.403], [9.392, 2.402, 14.929], [3.424, 7.335, 15.541], [5.478, 6.987, 18.471], [7.733, 8.763, 15.448], [9.05, 9.176, 18.576], [6.916, 8.581, 14.497], [7.619, 8.019, 16.538], [8.654, 9.627, 15.391], [4.115, 4.51, 19.778], [4.596, 0.586, 15.051], [10.032, 3.844, 16.58], [2.06, 5.749, 16.891], [1.243, 8.969, 15.012], [5.783, 3.744, 15.872], [1.709, 4.155, 18.414], [-0.074, 0.198, 14.75], [10.026, 2.704, 15.939]]}, "run_times": ["melt and quench of 2 cells with the learned potential PET-MAD, 64 runs (166 atoms): 2,106 to 6,745 s each on 4 vCPUs (AMD EPYC, Intel Xeon).", "r²SCAN relaxation, 125 runs (166 atoms): 161 to 999 s each on 16 vCPUs (AMD EPYC, Intel Xeon).", "HSE06 single point, 4 runs (166 atoms): 435 to 1,223 s each on 16 vCPUs (AMD EPYC, Intel Xeon)."]}